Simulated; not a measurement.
{"formula": "Ag3SeO3F3", "space_group": "R3", "property": "Seebeck coefficient against doping and temperature", "of": {"carriers": "electrons"}, "method": {"name": "Boltzmann equation at a constant relaxation time, on r²SCAN's bands with spin–orbit coupling", "program": "The DFT code and BoltzTraP2 26.3.1", "known_error": "In our tests on six undoped semimetals at 300 K, it had the wrong sign in four, and missed the measured coefficients by 9 to 177 μV/K. In later tests with the DFT code on ScAs and WSi₂, whose bands overlap by over 1 eV, it had the right signs, and missed their small coefficients by up to 7 μV/K. In our tests on 18 doped crystals with gaps under 1 eV in r²SCAN, it missed 76 measured coefficients by 24 μV/K in the median, and nine in ten by under 100."}, "notes": ["BoltzTraP2 interpolated the bands from 250 k-points that symmetry leaves distinct, and misses further points near the edges by about 2 meV.", "Each mass is that of one parabolic band with as many electrons and the same conductivity or Seebeck coefficient. Those are of the electrons alone, and count the undoped crystal's own among them.", "The values without an axis are for grains of all orientations side by side.", "While one sign of carrier conducts, the coefficient depends on how the relaxation time changes with energy, and not on its length. The second set of values has scattering in proportion to the density of states, which in doped crystals missed measurements by more, nearly always falling short, and sometimes had the wrong sign. Among undoped semimetals it had the measured sign in CoSi, NbP, NbAs, TaAs and ScAs, but on r²SCAN's bands not in Fe₂VAl.", "Doping only moves the Fermi level in the static crystal's bands, which is crude at 10²¹ per cm³. Phonon drag and polarons are left out, and whether the crystal can be so doped or so heated isn't calculated.", "The remaining notes are on the crystal's structure and ground state.", "r²SCAN puts Cu's and Ag's filled d levels too high, so such a compound's gap is typically 0.8 to 1.5 eV too narrow, and can close."], "caution": "Some of these results are doubtful; see the notes after them.", "structure": {"cell": {"a": 5.77, "c": 13.779}, "sites": [["Ag", "3a", 0, 0, 0], ["Ag", "3a", 0, 0, 0.2228], ["Ag", "3a", 0, 0, 0.4752], ["Se", "3a", 0, 0, 0.746], ["O", "9b", 0.0413, 0.2844, 0.7965], ["F", "9b", 0.1019, 0.7067, 0.3092]], "relaxed_in": "r²SCAN", "starting_structure": "a calculated one from the Open Quantum Materials Database"}, "values": {"net_doping_per_cm3": [1e+18, 1e+19, 1e+20, 1e+21], "seebeck_coefficient_microvolt_per_K": {"300 K": [-32, -34, -45, null], "600 K": [-57, -58, -61, null], "900 K": [-72, -72, -72, null]}, "seebeck_coefficient_with_scattering_by_density_of_states_microvolt_per_K": {"300 K": [-51, -49, -28, null], "600 K": [-48, -47, -39, null], "900 K": [-47, -46, -41, null]}, "seebeck_coefficient_by_axis_microvolt_per_K": {"a": {"300 K": [-19, -22, -41, null], "600 K": [-45, -46, -53, null], "900 K": [-61, -61, -63, null]}, "c": {"300 K": [-70, -69, -55, null], "600 K": [-88, -87, -80, null], "900 K": [-97, -97, -92, null]}}, "conductivity_over_relaxation_time_1e18_per_ohm_m_s": {"300 K": [5.2, 5.3, 7.1, null], "600 K": [9.4, 9.6, 11, null], "900 K": [14, 14, 15, null]}, "conductivity_over_relaxation_time_by_axis_1e18_per_ohm_m_s": {"a": {"300 K": [5.8, 5.9, 7.7, null], "600 K": [10, 10, 12, null], "900 K": [15, 15, 16, null]}, "c": {"300 K": [4.0, 4.1, 6.1, null], "600 K": [8.0, 8.1, 9.6, null], "900 K": [13, 13, 14, null]}}, "undoped_seebeck_coefficient_microvolt_per_K": {"300 K": -32, "600 K": -57, "900 K": -72}, "undoped_seebeck_coefficient_with_scattering_by_density_of_states_microvolt_per_K": {"300 K": -51, "600 K": -48, "900 K": -47}, "undoped_seebeck_coefficient_by_axis_microvolt_per_K": {"a": {"300 K": -19, "600 K": -45, "900 K": -61}, "c": {"300 K": -70, "600 K": -88, "900 K": -97}}, "undoped_conductivity_over_relaxation_time_1e18_per_ohm_m_s": {"300 K": 5.2, "600 K": 9.4, "900 K": 14}, "undoped_conductivity_over_relaxation_time_by_axis_1e18_per_ohm_m_s": {"a": {"300 K": 5.8, "600 K": 10, "900 K": 15}, "c": {"300 K": 4.0, "600 K": 8.0, "900 K": 13}}, "undoped_carriers_of_each_sign_per_cm3": {"300 K": 7.2e+19, "600 K": 1.5e+20, "900 K": 2.5e+20}, "fermi_level_above_the_conduction_band_bottom_eV": {"300 K": [0.14, 0.14, 0.19, null], "600 K": [0.22, 0.22, 0.25, null], "900 K": [0.3, 0.3, 0.32, null]}, "conductivity_mass_in_electron_masses": {"300 K": [0.42, 0.42, 0.44, null], "600 K": [0.47, 0.47, 0.48, null], "900 K": [0.52, 0.52, 0.53, null]}, "seebeck_mass_in_electron_masses": {"300 K": [0.38, 0.38, 0.39, null], "600 K": [0.4, 0.4, 0.41, null], "900 K": [0.42, 0.42, 0.43, null]}, "highest_power_factor_over_relaxation_time_1e10_W_per_m_K2_s": {"300 K": 1.5, "600 K": 4.7, "900 K": 9.0}, "doping_at_that_power_factor_per_cm3": {"300 K": 1e+20, "600 K": 3e+20, "900 K": 4e+20}, "seebeck_coefficient_at_that_power_factor_microvolt_per_K": {"300 K": -42, "600 K": -55, "900 K": -64}, "overlap_of_these_bands_eV": 0.07}, "ground_state": {"method": "r²SCAN", "program": "dft", "energy_above_hull_meV_per_atom": 86, "magnetic_order": "none"}, "notes_on_the_results": {"notes": ["The undoped crystal's own electrons and holes change the coefficient by 10 μV/K or more up to 10¹⁹ per cm³ at 300 K, up to 10²⁰ at 600 K and up to 10²⁰ at 900 K, and the second set's often at heavier doping and lower temperature too. Those values hang on the overlap, and on giving electrons and holes the same relaxation time. r²SCAN can close a real gap. HSE06 gives these bands a gap of 0.95 eV.", "The bands have an overlap of 0.07 eV, against an overlap of 0.06 eV without spin–orbit coupling. A narrow gap or an overlap can change much with the method, and these results with it.", "Within 0.3 eV of their bottom, the conduction bands have minima at Γ (one valley).", "If the real crystal has a gap, even HSE06 may leave it too narrow or closed, since the structure was relaxed without one, which can move the bonds that set it.", "The undoped values hang on the overlap, and the coefficient above all on the assumption that electrons and holes have the same relaxation time.", "A null Seebeck coefficient at one doping is where the Fermi level would lie over 0.5 eV beyond the overlap, which wasn't calculated.", "The highest power factor is sought among the dopings of 10¹⁷ to 10²¹ per cm³ that give the coefficient the carriers' own sign, and leave the Fermi level within 0.5 eV of the overlap. At 300, 600 and 900 K its coefficient is under 100 μV/K in size, so the carriers' own conduction of heat would leave a poor thermoelectric."]}, "run_times": {"this_property": ["r²SCAN+SOC single point with band energies, 3 runs (10 atoms, 432 k-points): from 37 s (bands at 60 k-points) to 60 s (bands at 192 k-points) on 16 vCPUs (Intel Xeon), summing to 2.5 min.", "BoltzTraP2, band interpolation and Boltzmann transport (10 atoms, 22 bands, 250 irreducible k-points): 14 s on 4 vCPUs (Intel Xeon).", "BoltzTraP2, band interpolation and search for valleys (10 atoms, 22 bands, 250 irreducible k-points): 6 s on 4 vCPUs (Intel Xeon).", "Together these used 41 vCPU-minutes."]}}